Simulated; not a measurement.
{"formula": "Sc6GeAs2S3", "space_group": "C2/m", "property": "orbital make-up of the electronic states", "method": {"name": "r²SCAN, with Löwdin's projections of the states", "program": "our DFT code", "known_error": "In our tests on 61 crystals, our DFT code and VASP agreed within 0.05 eV on a centre and 1 point on a share nine times in ten, but another choice of orbitals often changes a share by 10 to 60% of itself, and typically moves a centre by 0.1 eV, or by 0.3 for an early metal's d and 0.7 for a metal's p."}, "notes": ["Our DFT code projects the states on free atoms' orbitals, made orthogonal by Löwdin's method, and our own script averages over energy, so counts and shares are approximate.", "A shell's centre is the mean energy of the middle 80% of its filled states, over all its element's atoms, and its marks are the means around their 10% and 90% points. Its count includes its share of the bonds, so a formally empty shell has one too.", "Energies are from the Fermi level, and states are counted down to −17 eV. A shell may have gaps between its marks, so its centre is a mean and needn't be a level. Weight in a distant band can pull a mark far out, and the centre too.", "Densities of states are of both spins, and are converged to about 5%, except beside narrow peaks and in dips. Those at the Fermi level are averaged over about 0.1 eV, so beside a steep edge they take in its tail.", "The rest of the states lies in shells that aren't named, such as most elements' outer s, or in no orbital, as between the atoms. Most metals' empty p shells aren't projected on, so their neighbours' counts and shares take in part of that weight.", "The d shell of Sc is wide enough to take in part of the neighbours' states, so its weight in the filled states and at the Fermi level can be too high."], "structure": {"cell": {"a": 16.535, "b": 3.787, "c": 7.585, "beta": 103.34}, "sites": [["Sc", "4i", 0.1652, 0, 0.0815], ["Sc", "4i", 0.1668, 0, 0.5832], ["Sc", "4i", 0.4992, 0, 0.2477], ["Ge", "2a", 0, 0, 0], ["As", "4i", 0.3332, 0, 0.6664], ["S", "2c", 0, 0, 0.5], ["S", "4i", 0.3324, 0, 0.1674]], "relaxed_in": "r²SCAN", "starting_structure": "a calculated one from the Alexandria database"}, "values": {"filled_shells": {"Sc 3d": {"electrons_per_atom": 1.8, "centre_eV": -3.23, "lower_mark_eV": null, "upper_mark_eV": -0.6}, "Ge 4s": {"electrons_per_atom": 1.4, "centre_eV": -8.74, "lower_mark_eV": -9.1, "upper_mark_eV": -7.0}, "Ge 4p": {"electrons_per_atom": 3.4, "centre_eV": -2.15, "lower_mark_eV": -4.5, "upper_mark_eV": -1.2}, "As 4s": {"electrons_per_atom": 1.6, "centre_eV": -11.54, "lower_mark_eV": -12.0, "upper_mark_eV": -10.5}, "As 4p": {"electrons_per_atom": 4.1, "centre_eV": -3.35, "lower_mark_eV": -5.2, "upper_mark_eV": -2.1}, "S 3p": {"electrons_per_atom": 4.8, "centre_eV": -5.22, "lower_mark_eV": -6.3, "upper_mark_eV": -3.8}}, "states_at_the_fermi_level_per_eV_per_atom": 0.29, "mean_states_per_eV_per_atom_in_ranges_from_the_fermi_level": {"−1.5 to 0 eV": 0.2, "−0.3 to 0 eV": 0.26, "0 to 0.3 eV": 0.34, "0 to 1.5 eV": 0.7}, "shares_at_the_fermi_level_percent": {"Sc 3d": 82, "S 3p": 4, "As 4p": 4, "Ge 4p": 3, "the rest": 6}, "states_at_the_fermi_level_per_eV_per_atom_of_its_element": {"Sc 3d": 0.48, "Ge 4s": 0.002, "Ge 4p": 0.11, "As 4s": 0.002, "As 4p": 0.069, "S 3p": 0.05}}, "ground_state": {"method": "r²SCAN", "program": "our DFT code", "energy_above_hull_meV_per_atom": 12, "magnetic_order": "none"}, "notes_on_the_results": {"notes": ["Part of Sc 3d lies far down, among the s bands, which pull its lower mark down to −8.4 eV, so that isn't given as a value.", "Within 1.5 eV of the Fermi level the density of states, per eV and atom and averaged over about 0.1 eV, is highest (1.34) at the upper end of that range. Within 1.5 eV of the Fermi level it is lowest (0.13) at −0.80 eV."]}, "run_times": {"this_property": ["Our DFT code, r²SCAN single point with density of states (12 atoms, 500 k-points, 2,916-point k-mesh for the density of states): 83 s on 16 vCPUs (AMD EPYC)."]}}